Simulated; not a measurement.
{"series": "Exchange of NEt2 in M(NEt2)4 with NH3, in the gas", "what_changes": "the central atom, M", "about": "These values are gathered from the members' own records, and the series may have further members that aren't given here. A pair of members is compared in the methods that have both. The methods disagree on it if two put it in opposite orders, each by more than any stated margin, and it's otherwise too close to tell if one is within that margin. Signs are counted likewise. A percentage is null where the mean size is within the margin. Agreement between methods doesn't show that they're right.", "quantities": [{"quantity": "the reaction's enthalpy at 298 K, in kJ/mol", "methods_and_checks": ["Single points, in Gaussian bases, on PBE0-D3(BJ) structures, with shared vibrational and spin–orbit terms. CCSD(T) is in a triple-zeta basis, with MP2's correction to quadruple zeta. A member may never have been made. The check that follows covers only the members that are marked as within it. On 30 measured exchange enthalpies (nearly all the mean, per ligand, of replacing all of a centre's halides, methyls or hydrides with HF or water), ωB97M-V is off by a mean of 5 kJ/mol (11%), and passes the marks that were set beforehand."], "members": [{"member": "Ti(NEt2)4", "ωB97M-V": -1.0, "PBE0-D3(BJ)": 0.1, "r²SCAN-D4": -2.9, "ωB97M(2)": 1.2}, {"member": "Zr(NEt2)4", "ωB97M-V": -2.3, "PBE0-D3(BJ)": 0.8, "r²SCAN-D4": -4.9, "ωB97M(2)": -0.7}, {"member": "Hf(NEt2)4", "ωB97M-V": 2.5, "PBE0-D3(BJ)": 3.2, "r²SCAN-D4": -0.2, "ωB97M(2)": 6.0}, {"member": "V(NEt2)4", "ωB97M-V": 11.4, "PBE0-D3(BJ)": 12.4, "r²SCAN-D4": 11.3, "ωB97M(2)": 16.2}, {"member": "Si(NEt2)4", "ωB97M-V": 6.4, "PBE0-D3(BJ)": -1.6, "r²SCAN-D4": -1.0, "ωB97M(2)": 3.7}, {"member": "Ge(NEt2)4", "ωB97M-V": 1.4, "PBE0-D3(BJ)": -3.2, "r²SCAN-D4": -4.8, "ωB97M(2)": -0.5}, {"member": "Sn(NEt2)4", "ωB97M-V": -2.4, "PBE0-D3(BJ)": -4.9, "r²SCAN-D4": -8.1, "ωB97M(2)": -3.3}], "agreement": {"margin": 4.0, "all methods": {"on_each_member's_sign": {"agree": 1, "disagree": 0, "too_close_to_tell": 6}, "on_each_pair's_order": {"agree": 7, "disagree": 0, "too_close_to_tell": 14}}, "PBE0-D3(BJ) against ωB97M-V": {"on_each_member's_sign": {"agree": 1, "disagree": 0, "too_close_to_tell": 6}, "on_each_pair's_order": {"agree": 7, "disagree": 0, "too_close_to_tell": 14}, "mean_difference": -1.31, "mean_absolute_difference_as_percent_of_the_mean_size": null, "mean_absolute_difference_in_changes_between_members_as_percent_of_their_mean_size": 77.4}, "r²SCAN-D4 against ωB97M-V": {"on_each_member's_sign": {"agree": 1, "disagree": 0, "too_close_to_tell": 6}, "on_each_pair's_order": {"agree": 9, "disagree": 0, "too_close_to_tell": 12}, "mean_difference": -3.8, "mean_absolute_difference_as_percent_of_the_mean_size": null, "mean_absolute_difference_in_changes_between_members_as_percent_of_their_mean_size": 53.9}, "ωB97M(2) against ωB97M-V": {"on_each_member's_sign": {"agree": 1, "disagree": 0, "too_close_to_tell": 6}, "on_each_pair's_order": {"agree": 11, "disagree": 0, "too_close_to_tell": 10}, "mean_difference": 0.943, "mean_absolute_difference_as_percent_of_the_mean_size": null, "mean_absolute_difference_in_changes_between_members_as_percent_of_their_mean_size": 58.4}}}, {"quantity": "the saddle point's enthalpy over the separate reactants at 298 K, in kJ/mol", "methods_and_checks": ["Single points, in Gaussian bases, on PBE0-D3(BJ) structures, with shared vibrational and spin–orbit terms. CCSD(T) is in a triple-zeta basis, with MP2's correction to quadruple zeta. A member may never have been made. The check that follows covers only the members that are marked as within it. A check on 9 measured activation energies (of β-hydride elimination from alkyls of B, Al and Ga, and of the decay of SiH4, Si2H6 and GeH4) missed its marks, as only 5 gave a saddle in PBE0. With ωB97M-V added for such saddles, 9 of the same cases give one, and ωB97M-V is off by a mean of 10 kJ/mol (6.3%), and most on Si2H6, whose saddle lies under its products. Its changes between like molecules are 83% off, and too few are clear for a verdict. Any complex of the two reactants isn't calculated here. Where a Lewis acid meets a base such as NH3 or H2O, the barrier from their complex can be higher by 100 kJ/mol or more."], "members": [{"member": "Ti(NEt2)4", "ωB97M-V": 61.9, "PBE0-D3(BJ)": 56.8, "r²SCAN-D4": 52.4, "ωB97M(2)": 59.3}, {"member": "Zr(NEt2)4", "ωB97M-V": 18.0, "PBE0-D3(BJ)": 15.6, "r²SCAN-D4": 14.2, "ωB97M(2)": 20.6}, {"member": "Hf(NEt2)4", "ωB97M-V": 15.4, "PBE0-D3(BJ)": 10.9, "r²SCAN-D4": 9.1, "ωB97M(2)": 17.5}, {"member": "V(NEt2)4", "ωB97M-V": 75.9, "PBE0-D3(BJ)": 72.9, "r²SCAN-D4": 67.7, "ωB97M(2)": 69.1}, {"member": "Si(NEt2)4", "ωB97M-V": 182.4, "PBE0-D3(BJ)": 171.4, "r²SCAN-D4": 171.0, "ωB97M(2)": 182.5}, {"member": "Ge(NEt2)4", "ωB97M-V": 144.4, "PBE0-D3(BJ)": 134.6, "r²SCAN-D4": 126.7, "ωB97M(2)": 145.2}, {"member": "Sn(NEt2)4", "ωB97M-V": 42.5, "PBE0-D3(BJ)": 30.2, "r²SCAN-D4": 22.5, "ωB97M(2)": 43.1}], "agreement": {"margin": 4.0, "all methods": {"on_each_member's_sign": {"agree": 7, "disagree": 0}, "on_each_pair's_order": {"agree": 20, "disagree": 0, "too_close_to_tell": 1}}, "PBE0-D3(BJ) against ωB97M-V": {"on_each_member's_sign": {"agree": 7, "disagree": 0}, "on_each_pair's_order": {"agree": 20, "disagree": 0, "too_close_to_tell": 1}, "mean_difference": -6.87, "mean_absolute_difference_as_percent_of_the_mean_size": 8.9, "mean_absolute_difference_in_changes_between_members_as_percent_of_their_mean_size": 6.5}, "r²SCAN-D4 against ωB97M-V": {"on_each_member's_sign": {"agree": 7, "disagree": 0}, "on_each_pair's_order": {"agree": 20, "disagree": 0, "too_close_to_tell": 1}, "mean_difference": -11.0, "mean_absolute_difference_as_percent_of_the_mean_size": 14.2, "mean_absolute_difference_in_changes_between_members_as_percent_of_their_mean_size": 9.5}, "ωB97M(2) against ωB97M-V": {"on_each_member's_sign": {"agree": 7, "disagree": 0}, "on_each_pair's_order": {"agree": 20, "disagree": 0, "too_close_to_tell": 1}, "mean_difference": -0.457, "mean_absolute_difference_as_percent_of_the_mean_size": 2.9, "mean_absolute_difference_in_changes_between_members_as_percent_of_their_mean_size": 4.9}}}]}